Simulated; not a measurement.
{"formula": "RaSrBiFeO6", "space_group": "F-43m", "property": "refractive index and optical absorption", "method": {"name": "r²SCAN+U by independent particles, moved to HSE06's gap, without excitons, local fields, phonons or spin–orbit coupling", "program": "dft", "known_error": "We have no test on magnets, and in our tests on 54 other crystals with direct gaps over 1.2 eV, it missed the refractive index measured below the gap by 3% on average."}, "notes": ["HSE06 can hold up moments and open a false gap in a compound that is really a metal, as many with one d electron or a mixed valence are.", "The onsets share the error of HSE06's gap. In our tests on 44 magnetic insulators of 3d metals, HSE06 missed the measured gap, mostly an edge of absorption, by 0.7 eV on average, and was usually too wide.", "The remaining notes are on the crystal's structure and ground state.", "Nearly all the compounds of Ra from which the hull is built are copies of like elements' compounds, so a missing competing phase is likelier than usual.", "In our tests on oxides, the gap in r²SCAN with a U missed measured ones by 0.5 eV on average, and was about as often too wide as too narrow.", "r²SCAN+U can choose the wrong magnetic order, or give one to a crystal that really has none."], "caution": "Some of these results are doubtful; see the notes after them.", "values": {"refractive_index_at_long_wavelengths": 2.38, "electronic_permittivity": 5.67, "refractive_index_at_589_nm": 2.76, "abbe_number": null, "onset_of_direct_absorption_at_1_per_μm_eV": 2.13, "onset_above_band_gap_eV": 0.98, "onset_of_direct_absorption_at_10_per_μm_eV": 2.55, "direct_absorption_at_589_nm_per_μm": 0.6, "efficiency_of_an_ideal_solar_cell_0.5_μm_thick_by_direct_absorption_percent": 12.8}, "structure": {"cell": {"a": 8.248}, "sites": [["Ra", "4a", 0, 0, 0], ["Sr", "4b", 0.5, 0.5, 0.5], ["Bi", "4c", 0.25, 0.25, 0.25], ["Fe", "4d", 0.75, 0.75, 0.75], ["O", "24g", 0.5054, 0.25, 0.25]], "relaxed_in": "r²SCAN+U (U = 2.5 eV on Fe)", "starting_structure": "a guess, made by putting other elements into another crystal's structure, with its cell estimated from like compounds, by learned potentials and a fit to DFT's volumes"}, "ground_state": {"method": "r²SCAN+U", "program": "dft", "energy_above_hull_meV_per_atom": 29, "magnetic_order": "antiferromagnetic"}, "notes_on_the_results": {"notes": ["Every transition is moved up by 0.69 eV, which makes the least direct gap 1.15 eV, as in HSE06. That is also its band gap.", "The transition across r²SCAN+U's least direct gap is forbidden or nearly so: its Kane energy 2|p|²/m is under 0.01 eV. The first transition at that point whose mean Kane energy is 1 eV or more lies 0.98 eV higher.", "Direct absorption that is under 1 per μm, but can still matter in a thick piece, begins at the least direct gap of 1.15 eV.", "The polarisations' onsets lie close together: their spread, from where one reaches 1 per μm to where all do, is 0.03 eV.", "Up to 8 eV, the mean ε₂, smoothed by 0.1 eV, has peaks of 5.5 at 3.1 eV, 5.4 at 3.6 eV and 4.1 at 4.7 eV.", "Light of 589 nm lies above the direct gap, so the index there is the real part of a complex one, which we haven't tested and which can change fast with the wavelength. The mean index rises by 0.2278 from 656 to 486 nm, for an Abbe number of 7.8, which doesn't count, since the crystal absorbs at or near those wavelengths.", "Sunlight (AM1.5G) offers 42.6 mA/cm² above the band gap of 1.15 eV, of which a film 500 nm thick on a mirror, with no reflection at its front, absorbs 16.9. With only the radiative loss of a perfect absorber with that gap, a film's efficiency would be 12.8%. That is as uncertain as the absorption near the edge.", "The shift exceeds the gap that it corrects, so the strength of the absorption near the edge is uncertain. Where that absorption is strong, the index is uncertain too, even at long wavelengths. In a magnet one shift for all transitions is crude, and those within an ion's own shell, which colour many such crystals, are missing. Its magnetic order, with its orbitals, has less symmetry than the given structure, and so adds to any difference between polarisations. Domains, or warmth, would average that part out. If p, d or f levels of Bi form a band edge, spin–orbit coupling mixes them, which can brighten a weak or forbidden transition, though not one that parity forbids.", "The order of its spins splits polarisations that the given structure makes alike, so the spread of the onsets is unsure, and the birefringence may owe something to that order.", "The remaining notes are on the crystal's structure and ground state.", "In its magnetic order, a distortion strains the crystal by up to 0.2%, which is averaged out in the structure that is given."]}, "run_times": {"this_property": ["HSE06 single point (20 atoms, 32 k-points, spin-polarised): 26 s on 16 vCPUs (AMD EPYC).", "r²SCAN+U single point with independent-particle optics, 2 runs (20 atoms, 150 k-points, spin-polarised): 21 s (1 k-point for the optics, 54 empty bands) and 7.7 min (91 empty bands, k·p interpolation between the k-points) on 16 vCPUs (AMD EPYC).", "Together these used 2.2 vCPU-hours."]}}